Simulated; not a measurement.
{"material": "amorphous C₅₉B₄₁ at 2.167 g/cm³", "family": "covalent amorphous films", "design": {"base": "B", "second": "C", "second_percent": 59, "third": null, "third_percent": 0, "fourth": null, "fourth_percent": 0, "packing": 72}, "nominal_atomic_percent": {"B": 41.0, "C": 59.0}, "method": "One cell of this glass, which learned potentials quenched from the melt and DFT then relaxed. One cell's values scatter about the glass's. Springs hindered gas molecules from forming while it was hot, and where there is Si they also hinder any O from bonding to C or H. The density is an input. So fast a quench leaves far more dangling bonds than a real film has, and the composition may really crystallise or unmix. VASP then calculated the cells in r²SCAN+rVV10 at one k-point, without spin. A cell counts as relaxed if no force is over 0.15 eV/Å. A learned potential proposes how the ions follow a strain or a field, and directions in which it slides are pinned. That can leave one cell's modulus a fifth too high. The moduli are Voigt's averages, an upper bound. Neighbours are counted within 0.4 Å of the sum of their covalent radii but not across four-membered rings, and their means are over the atoms other than hydrogen. The mean bond length averages each kind of bond's median, and leaves out bonds to hydrogen. The formation energy is from the elements' crystals and molecules, whose runs had their own cutoff and k-meshes, with no correction. The electrons' responses are plain r²SCAN's. The spectrum is of independent electrons on a finer mesh, with the empty bands raised by HSE06's shift. The index is at 633 nm, from ε∞ in a finite field, with that spectrum's dispersion. A defect's absorption can pull a cell's index below √ε∞.", "check_against_measurements": {"summary": "Against measurements on deposited films, at their measured densities, this method's mean error, and its root-mean-square error in a change, were: Young's modulus 15% high and 31% (9 cases, and 4 with no value); index 31% high and 76% (10 cases, and 7 with no value); dielectric constant κ 4% low and 23% (13 cases, and 1 with no value). Over amorphous materials of all sorts, they were 1% high and 2% for 50 bond lengths, and 1% high and 13% for 53 coordination numbers. The index did no better than predicting no change. No formation energy or thermal conductivity was compared.", "properties": {"Young's modulus": {"bar": "missed, with an error in a change of 31%, against a bar of 22% and 143% for predicting no change", "least_change_taken_as_resolved": "37%"}, "dielectric constant κ": {"bar": "missed, with an error in a change of 23%, against a bar of 15% and 40% for predicting no change", "least_change_taken_as_resolved": "27%"}, "mean bond length": {"bar": "missed, with an error in a change of 2.7% among films, against a bar of 2% and 22% for predicting no change", "least_change_taken_as_resolved": "4%"}, "mean coordination number": {"bar": "missed, with an error in a change of 13% (15% among films), against a bar of 10% and 69% for predicting no change", "least_change_taken_as_resolved": "17%"}}, "failed": {"refractive index": "an error in a change of 76%, against a bar of 3.5% and 18% for predicting no change"}}, "atoms_in_the_cell": {"B": 40, "C": 58}, "density_g_per_cm3": 2.167, "youngs_modulus_gpa": 238.097, "mean_coordination": 3.408, "mean_bond_length_angstrom": 1.557, "formation_energy_ev_per_atom": 0.428, "pressure_gpa": -1.261, "bulk_modulus_gpa": 180.068, "shear_modulus_gpa": 93.034, "hse06_gap_between_levels_at_gamma_ev": 0.758, "failures": ["It gave no response to a field. Its ε∞ was very uneven or far too large, as a level in the gap can make it, and is left out."], "structure_from_the_learned_potential": {"cubic_cell_side_angstrom": 9.529, "positions_angstrom": {"B": [[2.844, 9.441, 6.537], [9.071, 1.419, 9.178], [1.332, 6.502, 2.693], [8.633, 1.254, 1.807], [3.483, 3.884, 2.344], [1.911, 8.35, 1.667], [8.386, 5.444, 3.21], [1.789, 9.264, 4.643], [5.108, 5.337, 9.236], [2.519, 4.635, 0.738], [6.473, 8.101, 0.054], [7.257, 3.271, 3.828], [5.231, 3.149, 5.447], [6.299, 4.404, 7.821], [1.499, 2.19, 1.289], [4.581, 0.943, 8.068], [7.53, 9.524, 7.285], [7.082, 0.815, 4.809], [4.326, 7.977, 2.112], [5.43, 7.658, 5.545], [3.203, 0.499, 3.357], [7.513, 3.309, 1.604], [5.732, 6.085, 7.768], [6.501, 9.505, 2.38], [0.371, 2.801, 5.998], [9.25, 9.006, 5.775], [3.941, 2.205, 0.458], [3.491, 5.851, 3.523], [2.668, 2.215, 5.342], [1.912, 4.118, 7.412], [0.311, 6.159, 0.68], [5.939, 6.037, 2.333], [3.987, 9.407, 0.788], [2.319, 6.908, 5.067], [2.01, 4.401, 4.928], [4.709, 7.851, 0.34], [8.65, 8.557, 3.553], [8.843, 8.346, 1.445], [3.831, 5.64, 6.435], [0.225, 3.442, 2.908]], "C": [[5.09, 6.535, 6.508], [0.342, 0.031, 7.13], [0.418, 1.935, 2.375], [8.285, 3.931, 2.803], [6.064, 0.904, 8.601], [2.861, 2.949, 1.318], [1.701, 0.157, 7.526], [0.429, 8.412, 4.442], [8.13, 9.424, 2.377], [7.832, 7.557, 0.633], [1.057, 1.494, 9.514], [5.947, 0.433, 3.751], [5.691, 3.46, 3.957], [3.17, 4.943, 7.72], [6.472, 1.822, 0.08], [7.838, 2.229, 4.853], [4.565, 6.654, 2.757], [3.101, 5.518, 5.043], [8.878, 4.184, 7.948], [7.639, 9.175, 5.757], [1.781, 3.327, 6.07], [0.706, 1.695, 3.782], [6.88, 8.042, 5.108], [6.099, 5.117, 0.949], [2.033, 0.86, 8.743], [5.934, 3.612, 1.523], [4.329, 8.565, 4.958], [3.593, 5.005, 9.035], [0.935, 6.957, 4.377], [8.814, 0.564, 7.918], [5.428, 2.604, 0.587], [1.078, 4.967, 0.136], [7.856, 2.046, 0.619], [0.711, 4.382, 8.446], [2.081, 1.268, 4.207], [4.131, 2.101, 5.786], [8.759, 3.406, 6.788], [3.491, 0.94, 9.154], [8.321, 6.277, 0.514], [2.408, 5.181, 2.538], [7.543, 3.066, 6.14], [5.478, 8.897, 1.291], [6.608, 9.18, 8.404], [3.085, 9.077, 2.116], [5.397, 6.979, 8.932], [0.292, 5.783, 3.758], [7.432, 5.206, 0.251], [6.288, 3.558, 6.523], [4.013, 1.032, 6.631], [5.046, 3.706, 2.77], [2.899, 8.368, 5.327], [0.764, 7.495, 1.463], [7.631, 4.531, 8.564], [7.211, 6.413, 3.156], [4.603, 0.109, 4.085], [1.247, 4.513, 3.513], [7.497, 7.53, 3.976], [9.333, 2.027, 4.819]]}}, "structure_relaxed_by_dft": {"cubic_cell_side_angstrom": 9.529, "positions_angstrom": {"B": [[2.779, 9.43, 6.568], [9.034, 1.396, 9.18], [1.368, 6.446, 2.676], [8.614, 1.191, 1.808], [3.421, 3.909, 2.304], [1.964, 8.349, 1.72], [8.417, 5.402, 3.172], [1.74, 9.254, 4.685], [5.117, 5.43, 9.249], [2.549, 4.565, 0.664], [6.528, 8.117, 9.466], [7.186, 3.279, 3.843], [5.195, 3.167, 5.499], [6.317, 4.517, 7.804], [1.477, 2.141, 1.29], [4.547, 0.931, 8.076], [7.517, 9.506, 7.168], [7.155, 0.875, 4.834], [4.266, 7.963, 2.038], [5.416, 7.631, 5.399], [3.255, 0.532, 3.447], [7.481, 3.268, 1.644], [5.683, 6.193, 7.735], [6.536, 9.327, 2.403], [0.341, 2.867, 6.004], [9.244, 8.922, 5.783], [3.906, 2.218, 0.459], [3.495, 5.898, 3.567], [2.639, 2.247, 5.379], [1.937, 4.174, 7.422], [0.351, 6.133, 0.765], [5.919, 6.016, 2.416], [4.034, 0.054, 0.915], [2.309, 6.879, 5.086], [2.047, 4.401, 4.937], [4.783, 7.821, 0.424], [8.724, 8.465, 3.542], [8.92, 8.314, 1.356], [3.948, 5.592, 6.39], [0.225, 3.347, 3.059]], "C": [[5.246, 6.486, 6.36], [0.292, 9.478, 7.159], [0.411, 1.853, 2.378], [8.282, 3.866, 2.837], [6.028, 0.933, 8.583], [2.811, 2.941, 1.283], [1.648, 0.11, 7.568], [0.447, 8.367, 4.435], [8.153, 9.321, 2.352], [7.938, 7.618, 0.434], [1.014, 1.469, 9.52], [6.061, 0.098, 3.906], [5.612, 3.462, 3.962], [3.236, 4.978, 7.68], [6.439, 1.838, 0.042], [7.803, 2.302, 4.869], [4.561, 6.694, 2.783], [3.128, 5.507, 5.065], [8.883, 4.278, 7.957], [7.654, 9.173, 5.671], [1.769, 3.363, 6.091], [0.685, 1.703, 3.796], [6.665, 8.326, 4.753], [6.115, 5.149, 0.98], [1.993, 0.822, 8.774], [5.897, 3.606, 1.528], [4.244, 8.507, 4.959], [3.625, 5.012, 9.022], [0.974, 6.908, 4.347], [8.744, 0.544, 7.927], [5.387, 2.637, 0.559], [1.108, 4.95, 0.162], [7.81, 2.027, 0.653], [0.734, 4.437, 8.442], [2.053, 1.26, 4.279], [4.091, 2.109, 5.84], [8.739, 3.474, 6.809], [3.474, 0.894, 9.18], [8.353, 6.315, 0.561], [2.469, 5.183, 2.569], [7.517, 3.148, 6.158], [5.512, 8.941, 1.276], [6.687, 9.234, 8.357], [3.099, 9.156, 2.165], [5.396, 7.066, 8.906], [0.32, 5.732, 3.704], [7.438, 5.266, 0.291], [6.255, 3.64, 6.52], [3.956, 0.988, 6.65], [4.962, 3.7, 2.773], [2.84, 8.342, 5.385], [0.841, 7.488, 1.439], [7.635, 4.614, 8.595], [7.222, 6.335, 3.189], [4.608, 0.07, 4.171], [1.272, 4.463, 3.564], [7.512, 7.511, 3.851], [9.309, 2.12, 4.803]]}}, "run_times": ["melt and quenches on learned NEPs in LAMMPS, and an anneal on PET-MAD-S 1.6, 6 runs (98 to 102 atoms): 4,723 to 5,412 s each on 4 vCPUs (AMD EPYC).", "r²SCAN+rVV10 relaxation in VASP, 6 runs (98 to 102 atoms): 509 to 1,732 s each on 16 vCPUs (AMD EPYC, Intel Xeon).", "r²SCAN response to a field in VASP, 3 runs (98 to 102 atoms): 1,133 to 1,661 s each on 16 vCPUs (AMD EPYC, Intel Xeon).", "r²SCAN+rVV10 force constants in VASP (98 atoms): 579 s on 16 vCPUs (AMD EPYC).", "r²SCAN+rVV10 elastic constants in VASP, 6 runs (98 to 102 atoms): 731 to 1,319 s each on 16 vCPUs (AMD EPYC, Intel Xeon).", "HSE06 levels in VASP, 4 runs (98 to 102 atoms): 34 to 91 s each on 16 vCPUs (AMD EPYC, Intel Xeon).", "r²SCAN optical spectrum in VASP, 4 runs (98 to 102 atoms): 212 to 315 s each on 16 vCPUs (AMD EPYC).", "r²SCAN+rVV10 force constants in VASP, with no result, 2 runs: 386 to 738 s each on 16 vCPUs (AMD EPYC).", "r²SCAN response to a field in VASP, with no result: 3,418 s on 16 vCPUs (AMD EPYC)."]}